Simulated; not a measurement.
{"formula": "CaPdIn4", "space_group": "Pmma", "property": "Bader charges", "method": {"name": "r²SCAN, with Bader's analysis of the density", "program": "our DFT code", "known_error": "In our tests on over 100 crystals, our DFT code's and VASP's mean charges of an element differed by 0.01 e in the median, and by about 0.3 e at most, in perchlorates, where our DFT code's match a calculation with all the electrons."}, "notes": ["Sites are numbered by element in the order of the structure's list, and are given only where an element's atoms differ by 0.05 e or more.", "A Bader charge is not an oxidation state: in a salt it's usually smaller, and in an alloy it also counts how the atoms share the space.", "Our own script averages the atoms' charges, and gives any maximum of the density on a bond between two like atoms of a non-metal or metalloid to those atoms.", "Electrons between the atoms, as in an electride, count as an atom's unless the density has a maximum there."], "values": {"mean_charges_e": {"Ca": 1.38, "Pd": -0.98, "In": -0.1}, "charges_of_unlike_sites_e": {"In1": 0.13, "In2": -0.22, "In3": -0.16}, "mean_basin_volumes_Å3": {"Ca": 15.7, "Pd": 22.3, "In": 26.0}}, "structure": {"cell": {"a": 8.537, "b": 4.358, "c": 7.639}, "sites": [["Ca", "2e", 0.25, 0, 0.3935], ["Pd", "2e", 0.25, 0, 0.794], ["In", "2a", 0, 0, 0], ["In", "2f", 0.25, 0.5, 0.069], ["In", "4j", 0.0621, 0.5, 0.6854]], "relaxed_in": "r²SCAN", "starting_structure": "a calculated one from the Alexandria database"}, "ground_state": {"method": "r²SCAN", "program": "our DFT code", "energy_above_hull_meV_per_atom": 59, "magnetic_order": "none"}, "notes_on_the_results": {"notes": ["The remaining notes are on the crystal's structure and ground state.", "Another structure of this formula, one from the Materials Project in space group Cmcm, lies 48 meV per atom below the crystal."]}, "run_times": {"this_property": ["Our DFT code, r²SCAN single point with Bader charges (12 atoms, 320 k-points): 29 s on 16 vCPUs (Intel Xeon)."]}}